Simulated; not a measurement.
{"material": "amorphous SiO₂/largely crystalline HfO₂ with an oxide layer of 50% Nb and 50% Y", "family": "dipole layers between amorphous silica and largely crystalline hafnia", "design": {"dopant": "Nb", "codopant": "Y", "share": 50}, "added_cations_1e14_per_cm2": {"Nb": 3.63, "Y": 3.63}, "method": "Learned potentials made this structure. NEP89 quenched the two films, and PET-MAD relaxed them, and then, with every mass set to 25 u, melted the middle of the stack at 5000 K, held it at 3200 K for 4.5 ps, cooled it to 1400 K in 9 ps and then to 100 K, and relaxed it. r²SCAN at 500 eV (PAW, Γ point, dipole correction) then relaxed it for up to 12 steps, towards 0.12 eV/Å. Atoms tagged 0 stayed where the potentials put them, and those tagged 2 moved as one body. The undoped stacks' and crystalline oxides' values were calculated beforehand in the DFT code, with the same PAW files. A threshold shift is the vacuum step of a blank, which is the same stack with a layer of HfO₂, less this stack's.", "check_against_measurements": "This method missed its check: for six elements, differences between mean shifts were 0.32 V off, where 0.25 was allowed and predicting no change gives 0.44. That supports a large change's direction, and not its size. The other quantities are unchecked. No measured shift was compared for Nb. Measured with Y alone, in other stacks: −0.14 V for 0.1 nm of its oxide, and −0.22 V for 0.7 nm (Zheng et al., IEEE Transactions on Electron Devices, 2022).", "limits": "There is no silicon channel, gate metal or fixed charge, and the layer was put at the interface by hand. The potentials have no explicit long-range electrostatics. PET-MAD's energies favour large dipoles more than r²SCAN's do, so it probably exaggerates differences between layers. The slab's free faces can set its gap. The melt's height is fixed by an assumed volume for each oxide, which the added thickness mostly repeats.", "note": "This is one small glass. Its step scatters from glass to glass by 0.6 to 1.2 V, depending on the layer, so only the mean of many is a prediction. A state's shares are as the DFT code divides it among the atoms, and another division would give other shares.", "zero_of_the_shifts": "The blank only adds HfO₂ to HfO₂, which should shift nothing, yet its vacuum step lies 0.26 ± 0.05 V from that of the stack with no layer, for an unknown cause. So the zero of these shifts is unsure by about that much, and those from the blank were mostly more negative than the measured ones. This layer's mean shift is negative from the blank and positive from the stack with no layer, so the calculation doesn't show which way it moves a threshold.", "threshold_shift_of_all_cells_V": {"mean": -0.158, "standard_error": 0.061, "cells": 126, "mean_from_the_stack_with_no_layer": 0.104}, "r2SCAN": {"vacuum_step_hafnia_less_silica_eV": -1.965, "slab_gap_eV": 3.638, "highest_filled_state_shares": {"O": 0.94, "Si": 0.03, "Hf": 0.0, "Y": 0.02, "Nb": 0.0}, "lowest_empty_state_shares": {"O": 0.31, "Si": 0.02, "Hf": 0.01, "Y": 0.01, "Nb": 0.66}, "threshold_shift_V": 0.6, "largest_force_left_eV_per_angstrom": 0.089, "dopants": {"Nb": {"effective_coordination_number": 4.24, "oxygen_bond_angstrom": 1.897, "share_of_its_oxygens_on_Si": 0.39, "share_of_its_oxygens_on_Hf": 0.39}, "Y": {"effective_coordination_number": 5.47, "oxygen_bond_angstrom": 2.283, "share_of_its_oxygens_on_Si": 0.5, "share_of_its_oxygens_on_Hf": 0.35}}, "Si_O_Si_bridges": 40, "oxygens_on_one_Si": 16, "O_O_bonds": 0}, "structure_from_the_learned_potentials": {"cell_angstrom": [10.5, 10.5, 29.0], "elements": "O O O O O Si Si O Si Si Si Si O O O O O O Si O O O Si O Si Si O Si Si O O O O O O Si O O O O Si O O O O Si Si Si O O O Si Si Si O O O O O O O Si O O O Si O O Si Si O O Hf O O O Hf Hf O O O O Hf O O Hf O O Hf O Hf O O O Hf O O O O O Hf Hf O O O O O O O Hf O O O O O O O Hf Hf Hf Hf O O O O O Hf O O Hf Hf O O Hf Hf O O Hf Hf O Hf Hf O O O Y Nb Y O O O O Y O O O Y O O O Nb O O Nb O Nb O O", "tags": "000111011101001011000011101100111010001100010100101011000010011110001111122112112121112111222211122221122222211211121122211122222212112112111221111111111111111111111111", "positions_angstrom": [[0.65, 7.372, 8.482], [7.923, 1.244, 8.711], [8.606, 9.774, 5.698], [10.426, 9.913, 13.309], [1.408, 7.917, 14.348], [8.082, 6.536, 9.765], [7.054, 9.508, 6.14], [6.91, 6.07, 10.802], [8.14, 2.812, 9.071], [5.625, 8.37, 13.49], [3.577, 5.791, 7.073], [3.67, 10.327, 12.125], [9.646, 9.429, 8.005], [1.666, 3.479, 5.146], [8.843, 7.947, 9.992], [0.365, 2.667, 7.244], [0.381, 4.343, 11.832], [2.662, 5.67, 11.303], [6.63, 6.561, 6.876], [2.725, 1.775, 6.767], [2.504, 6.864, 6.474], [7.392, 6.573, 8.32], [10.2, 0.964, 12.7], [2.92, 10.343, 10.7], [6.153, 4.584, 10.84], [6.426, 0.661, 8.448], [5.864, 0.475, 9.934], [9.515, 4.285, 11.009], [10.016, 9.482, 6.437], [9.395, 3.806, 5.373], [9.427, 2.964, 10.059], [9.296, 5.476, 9.93], [5.972, 6.789, 13.498], [0.58, 0.2, 6.254], [8.051, 3.914, 14.699], [1.262, 1.297, 7.257], [8.175, 3.65, 7.686], [7.003, 2.709, 5.447], [6.934, 3.408, 10.025], [4.845, 4.806, 9.946], [0.353, 3.848, 6.097], [1.536, 0.612, 8.686], [5.041, 6.431, 7.164], [0.537, 9.282, 10.27], [3.737, 4.37, 6.327], [1.334, 9.509, 14.104], [5.783, 1.675, 5.756], [3.136, 2.977, 5.762], [3.343, 5.974, 16.244], [4.432, 2.27, 5.029], [7.152, 8.021, 16.213], [7.929, 3.869, 6.1], [3.255, 4.894, 9.964], [1.404, 0.153, 10.244], [6.676, 9.743, 7.713], [6.801, 7.912, 5.971], [5.627, 1.62, 7.39], [6.175, 0.134, 5.314], [2.565, 10.023, 13.231], [0.434, 5.36, 6.714], [0.163, 8.031, 6.021], [10.173, 8.473, 9.197], [0.648, 1.091, 11.362], [4.82, 9.122, 12.218], [5.382, 4.526, 15.448], [0.928, 6.899, 6.927], [2.892, 5.455, 8.504], [7.207, 5.324, 5.989], [4.672, 5.215, 16.724], [1.979, 4.243, 11.834], [0.179, 2.102, 13.808], [1.352, 10.392, 15.434], [10.42, 2.65, 18.78], [1.558, 0.136, 21.958], [10.302, 8.241, 23.968], [6.707, 6.547, 20.253], [6.857, 7.913, 18.101], [3.305, 1.552, 22.442], [1.821, 3.592, 18.744], [10.352, 1.314, 20.358], [6.807, 0.182, 23.913], [0.111, 9.356, 19.471], [10.303, 6.801, 22.445], [5.506, 6.238, 17.813], [4.395, 4.109, 17.991], [8.463, 5.124, 19.842], [5.054, 7.915, 22.155], [8.764, 0.347, 15.423], [1.782, 10.467, 19.937], [2.553, 8.47, 16.986], [5.055, 9.388, 23.543], [8.566, 5.387, 21.959], [3.304, 0.183, 23.914], [8.551, 7.913, 22.157], [3.284, 2.271, 17.915], [3.367, 9.336, 19.852], [0.781, 5.01, 15.322], [6.801, 8.241, 23.971], [5.054, 2.666, 22.151], [6.806, 5.431, 23.914], [5.055, 4.138, 23.542], [1.448, 5.314, 19.784], [4.714, 8.788, 14.807], [10.307, 5.432, 23.918], [3.305, 5.433, 23.916], [3.305, 8.243, 23.969], [8.566, 0.135, 21.959], [1.557, 5.385, 21.959], [10.307, 0.181, 23.916], [10.067, 7.652, 18.47], [10.283, 6.619, 20.305], [8.555, 2.664, 22.156], [10.284, 4.119, 20.174], [8.663, 3.696, 18.387], [10.341, 8.144, 16.507], [1.554, 7.914, 22.158], [8.444, 6.478, 18.355], [1.559, 6.833, 16.036], [3.303, 6.803, 22.444], [6.802, 6.802, 22.445], [1.555, 9.388, 23.544], [3.302, 6.08, 20.204], [5.13, 1.559, 18.555], [5.222, 9.25, 17.893], [5.059, 0.139, 21.958], [10.307, 2.991, 23.966], [8.555, 9.387, 23.544], [6.803, 2.992, 23.967], [1.558, 2.664, 22.154], [1.557, 4.137, 23.543], [8.569, 10.342, 19.857], [3.307, 2.992, 23.968], [6.763, 9.281, 19.887], [5.148, 5.376, 19.726], [6.804, 1.554, 22.443], [8.568, 9.094, 18.205], [6.631, 3.994, 19.819], [8.558, 4.137, 23.543], [5.053, 10.413, 19.808], [7.007, 1.267, 20.286], [7.049, 2.404, 18.566], [10.306, 1.55, 22.442], [5.056, 5.388, 21.957], [3.265, 1.419, 20.256], [6.963, 2.197, 16.565], [10.376, 0.027, 16.904], [7.4, 5.311, 13.567], [4.511, 3.059, 13.933], [6.366, 1.699, 14.0], [2.468, 3.691, 13.273], [7.01, 9.233, 13.395], [3.755, 0.698, 16.6], [8.592, 8.586, 14.81], [1.485, 1.063, 18.228], [8.804, 1.185, 18.36], [2.543, 3.477, 10.461], [6.578, 0.497, 11.969], [8.62, 1.189, 12.546], [1.065, 6.307, 18.052], [5.789, 4.226, 12.398], [7.854, 1.99, 14.998], [0.061, 2.513, 16.572], [8.628, 6.555, 13.901], [4.005, 9.411, 16.45], [2.798, 2.93, 15.897], [1.085, 3.213, 15.147], [8.371, 4.432, 12.15], [4.437, 1.204, 12.471]]}, "structure_after_r2SCAN": {"cell_angstrom": [10.5, 10.5, 29.0], "elements": "O O O O O Si Si O Si Si Si Si O O O O O O Si O O O Si O Si Si O Si Si O O O O O O Si O O O O Si O O O O Si Si Si O O O Si Si Si O O O O O O O Si O O O Si O O Si Si O O Hf O O O Hf Hf O O O O Hf O O Hf O O Hf O Hf O O O Hf O O O O O Hf Hf O O O O O O O Hf O O O O O O O Hf Hf Hf Hf O O O O O Hf O O Hf Hf O O Hf Hf O O Hf Hf O Hf Hf O O O Y Nb Y O O O O Y O O O Y O O O Nb O O Nb O Nb O O", "tags": "000111011101001011000011101100111010001100010100101011000010011110001111122112112121112111222211122221122222211211121122211122222212112112111221111111111111111111111111", "positions_angstrom": [[0.65, 7.372, 8.482], [7.923, 1.244, 8.711], [8.606, 9.774, 5.698], [10.783, 9.734, 13.244], [1.795, 7.642, 14.043], [8.129, 6.509, 9.742], [7.054, 9.508, 6.14], [6.96, 6.037, 10.756], [8.169, 2.804, 9.053], [5.924, 8.254, 13.234], [3.577, 5.791, 7.073], [3.98, 10.128, 11.773], [9.646, 9.429, 8.005], [1.666, 3.479, 5.146], [8.882, 7.929, 10.0], [0.365, 2.667, 7.244], [0.444, 4.215, 11.797], [2.713, 5.551, 11.282], [6.63, 6.561, 6.876], [2.725, 1.775, 6.767], [2.504, 6.864, 6.474], [7.392, 6.573, 8.32], [10.523, 0.789, 12.652], [3.166, 10.217, 10.382], [6.215, 4.565, 10.814], [6.426, 0.661, 8.448], [5.865, 0.446, 9.918], [9.557, 4.231, 10.987], [10.016, 9.482, 6.437], [9.395, 3.806, 5.373], [9.474, 2.922, 10.016], [9.348, 5.449, 9.928], [6.18, 6.676, 13.327], [0.58, 0.2, 6.254], [8.553, 3.64, 14.545], [1.262, 1.297, 7.257], [8.175, 3.65, 7.686], [7.003, 2.709, 5.447], [6.967, 3.363, 10.009], [4.904, 4.777, 9.909], [0.353, 3.848, 6.097], [1.536, 0.612, 8.686], [5.041, 6.431, 7.164], [0.621, 9.247, 10.259], [3.737, 4.37, 6.327], [1.765, 9.231, 13.831], [5.783, 1.675, 5.756], [3.136, 2.977, 5.762], [3.827, 5.813, 15.843], [4.432, 2.27, 5.029], [7.463, 7.988, 15.909], [7.929, 3.869, 6.1], [3.32, 4.841, 9.916], [1.595, 0.047, 10.177], [6.676, 9.743, 7.713], [6.801, 7.912, 5.971], [5.627, 1.62, 7.39], [6.175, 0.134, 5.314], [2.834, 9.644, 12.757], [0.434, 5.36, 6.714], [0.163, 8.031, 6.021], [10.198, 8.478, 9.194], [0.975, 1.006, 11.349], [5.18, 8.976, 11.901], [6.027, 4.53, 15.166], [0.928, 6.899, 6.927], [2.892, 5.455, 8.504], [7.207, 5.324, 5.989], [5.164, 5.145, 16.416], [2.039, 4.098, 11.715], [0.45, 1.914, 13.755], [2.053, 10.091, 15.163], [10.873, 2.522, 18.479], [2.006, -0.006, 21.616], [10.75, 8.1, 23.626], [7.145, 6.426, 19.932], [7.243, 7.852, 17.783], [3.754, 1.411, 22.099], [2.282, 3.479, 18.467], [10.806, 1.167, 20.033], [7.255, 0.041, 23.571], [0.557, 9.22, 19.122], [10.752, 6.66, 22.102], [5.931, 6.165, 17.509], [4.869, 4.006, 17.62], [8.898, 5.008, 19.486], [5.502, 7.774, 21.812], [9.184, 0.191, 15.214], [2.213, 10.314, 19.602], [2.987, 8.266, 16.8], [5.503, 9.247, 23.201], [9.014, 5.246, 21.616], [3.753, 0.042, 23.572], [9.0, 7.772, 21.814], [3.746, 2.168, 17.672], [3.812, 9.214, 19.556], [1.127, 4.915, 15.117], [7.249, 8.1, 23.629], [5.502, 2.526, 21.809], [7.254, 5.29, 23.571], [5.503, 3.997, 23.2], [1.881, 5.2, 19.46], [5.0, 8.769, 14.509], [10.756, 5.291, 23.576], [3.753, 5.292, 23.574], [3.754, 8.102, 23.627], [9.014, -0.006, 21.616], [2.005, 5.244, 21.617], [10.755, 0.04, 23.574], [10.47, 7.525, 18.121], [10.708, 6.506, 19.964], [9.003, 2.523, 21.814], [10.721, 4.007, 19.851], [9.119, 3.573, 18.056], [10.779, 8.048, 16.176], [2.002, 7.772, 21.816], [8.842, 6.368, 18.008], [2.023, 6.674, 15.771], [3.751, 6.662, 22.101], [7.25, 6.661, 22.102], [2.003, 9.247, 23.202], [3.743, 5.952, 19.877], [5.58, 1.483, 18.296], [5.585, 9.188, 17.541], [5.508, -0.002, 21.616], [10.755, 2.85, 23.623], [9.003, 9.246, 23.201], [7.251, 2.851, 23.625], [2.006, 2.523, 21.812], [2.005, 3.996, 23.201], [9.023, 10.218, 19.516], [3.755, 2.85, 23.626], [7.187, 9.171, 19.548], [5.6, 5.258, 19.405], [7.252, 1.413, 22.1], [8.993, 8.966, 17.883], [7.074, 3.882, 19.452], [9.006, 3.996, 23.201], [5.488, 10.296, 19.461], [7.477, 1.141, 19.95], [7.522, 2.267, 18.213], [10.754, 1.41, 22.1], [5.504, 5.247, 21.615], [3.688, 1.3, 19.911], [7.324, 1.958, 16.262], [10.883, -0.098, 16.545], [7.488, 5.11, 13.656], [4.728, 2.784, 13.707], [6.674, 1.647, 13.694], [2.625, 3.457, 13.086], [7.326, 9.094, 13.154], [4.198, 0.682, 16.324], [8.948, 8.447, 14.538], [1.947, 0.926, 17.912], [9.277, 1.052, 18.033], [2.604, 3.396, 10.322], [6.865, 0.389, 11.812], [8.934, 0.986, 12.495], [1.461, 6.151, 17.723], [5.847, 4.155, 12.351], [8.236, 1.802, 14.67], [0.53, 2.369, 16.352], [8.756, 6.308, 13.945], [4.287, 9.366, 16.142], [3.209, 2.875, 15.608], [1.466, 3.141, 14.917], [8.383, 4.339, 12.09], [4.638, 1.001, 12.332]]}, "run_times": ["melt and quench of 2 cells with the learned potential PET-MAD, 64 runs (168 atoms): 2,430 to 6,181 s each on 4 vCPUs (AMD EPYC, Intel Xeon).", "r²SCAN relaxation, 128 runs (168 atoms): 105 to 1,023 s each on 16 vCPUs (AMD EPYC, Intel Xeon).", "HSE06 single point, 4 runs (168 atoms): 433 to 1,474 s each on 16 vCPUs (AMD EPYC, Intel Xeon)."]}